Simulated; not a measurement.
{"material": "amorphous Ge₃₄As₂₀Se₄₆", "family": "infrared chalcogenide glasses", "design": {"base": "Se", "second": "As", "second_percent": 20, "third": "Ge", "third_percent": 34, "fourth": null, "fourth_percent": 0}, "nominal_atomic_percent": {"As": 20.0, "Ge": 34.0, "Se": 46.0}, "method": "One cell of this glass, which learned potentials quenched from the melt and DFT then relaxed. One cell's values scatter about the glass's. The melts were cooled under a load, which was chosen to bring six trial glasses near their measured densities. So fast a quench leaves more disorder than a real glass has, and the composition may really crystallise or unmix. VASP then calculated the cells in r²SCAN+rVV10 at one k-point, without spin. A cell counts as relaxed if no force is over 0.15 eV/Å. A learned potential proposes how the ions follow a strain or a field, and directions in which it slides are pinned. That can leave one cell's modulus a fifth too high. The moduli are Voigt's averages, an upper bound. Neighbours are counted within 0.4 Å of the sum of their covalent radii but not across four-membered rings, and their means are over the atoms. The mean bond length averages each kind of bond's median. The formation energy is from the elements' crystals and molecules, whose runs had their own cutoff and k-meshes, with no correction. The electrons' responses are plain r²SCAN's. The spectrum is of independent electrons on a finer mesh, with the empty bands raised by HSE06's shift. Tauc's line is fitted where α is 100,000 to 400,000 per cm. The index is at 1550 nm, from that spectrum alone. The index leaves out the defects' absorption, below the Tauc gap or under 0.25 eV in r²SCAN. A nearly gapless cell's index can be a fifth from the others'.", "check_against_measurements": {"summary": "Against measurements on chalcogenide films and glasses, this method's mean error, and its root-mean-square error in a change, were: density 3% low and 4% (32 cases, and 1 with no value); Young's modulus 14% low and 20% (32 cases); index 7% high and 11% (18 cases); dielectric constant κ 4% high and 24% (8 cases, and 2 with no value); Tauc gap 22% low and 29% (27 cases). Over amorphous materials of all sorts, they were 1% high and 2% for 50 bond lengths, and 1% high and 13% for 53 coordination numbers. Between like materials the Tauc gap did no better than predicting no change. There were too few cases to judge dielectric constant κ. No formation energy or thermal conductivity was compared.", "properties": {"density": {"bar": "met", "least_change_taken_as_resolved": "10%"}, "Young's modulus": {"bar": "missed, with an error in a change of 20%, against a bar of 13% and 44% for predicting no change", "least_change_taken_as_resolved": "22%"}, "refractive index": {"bar": "missed, with an error in a change of 11%, against a bar of 3.5% and 22% for predicting no change", "least_change_taken_as_resolved": "13%"}, "mean bond length": {"bar": "missed, with an error in a change of 2.7% among films, against a bar of 2% and 22% for predicting no change", "least_change_taken_as_resolved": "4%"}, "mean coordination number": {"bar": "missed, with an error in a change of 13% (15% among films), against a bar of 10% and 69% for predicting no change", "least_change_taken_as_resolved": "17%"}}, "failed": {"Tauc gap, between like materials": "an error in a change of 29%, against a bar of 9% and 24% for predicting no change"}}, "atoms_in_the_cell": {"As": 20, "Ge": 34, "Se": 46}, "density_g_per_cm3": 4.631, "youngs_modulus_gpa": 27.815, "mean_coordination": 2.9, "mean_bond_length_angstrom": 2.441, "formation_energy_ev_per_atom": -0.09, "static_dielectric_constant": 14.524, "refractive_index": 3.208, "tauc_gap_ev": 0.935, "bulk_modulus_gpa": 20.087, "shear_modulus_gpa": 10.958, "electronic_dielectric_constant": 9.442, "hse06_gap_between_levels_at_gamma_ev": 0.959, "failures": [], "structure_from_the_learned_potential": {"cubic_cell_side_angstrom": 13.921, "positions_angstrom": {"As": [[0.58, 2.749, 12.345], [9.786, 2.159, 4.2], [5.519, 1.4, 1.368], [0.155, 12.869, 4.295], [8.176, 3.006, 11.627], [9.516, 1.953, 9.844], [3.0, 3.326, 3.118], [4.073, 4.334, 10.728], [13.768, 8.39, 3.312], [11.941, 9.932, 11.23], [11.189, 9.769, 5.103], [2.399, 7.788, 6.272], [13.19, 10.75, 13.197], [2.523, 4.627, 8.775], [11.13, 8.108, 12.619], [1.621, 13.701, 2.358], [2.799, 1.074, 4.141], [10.908, 9.567, 7.507], [11.129, 0.126, 12.781], [1.503, 4.685, 13.66]], "Ge": [[7.271, 13.861, 6.855], [3.625, 12.097, 2.213], [3.029, 0.25, 10.977], [8.938, 10.694, 4.265], [0.069, 8.859, 10.294], [9.919, 12.192, 13.871], [6.91, 11.402, 1.14], [5.621, 12.455, 8.366], [12.822, 6.676, 1.821], [10.96, 7.305, 4.937], [2.202, 8.566, 2.796], [0.874, 3.553, 1.861], [8.653, 8.681, 7.247], [3.118, 10.526, 11.06], [0.985, 3.063, 9.908], [10.414, 13.645, 10.434], [5.207, 8.033, 2.0], [9.382, 4.2, 2.823], [7.916, 1.218, 0.853], [0.591, 6.597, 4.982], [5.14, 0.527, 3.638], [7.089, 7.252, 4.085], [6.297, 3.651, 10.087], [11.561, 6.363, 11.014], [2.849, 10.494, 8.624], [5.987, 10.012, 9.35], [6.801, 4.973, 0.196], [10.468, 6.49, 2.607], [12.111, 1.36, 3.607], [10.21, 11.882, 7.878], [8.419, 2.023, 7.664], [11.245, 3.641, 9.769], [2.354, 4.666, 5.121], [8.396, 8.051, 13.602]], "Se": [[11.871, 4.13, 11.986], [4.11, 6.178, 5.722], [2.53, 3.07, 6.928], [3.372, 9.925, 1.109], [8.794, 8.246, 2.424], [13.058, 3.168, 8.371], [2.977, 9.594, 4.786], [3.504, 12.29, 7.238], [0.588, 10.003, 8.211], [12.619, 6.331, 6.386], [2.334, 12.32, 12.328], [1.473, 0.769, 9.304], [7.885, 8.587, 9.496], [6.894, 3.815, 7.805], [9.298, 12.884, 5.849], [7.174, 9.804, 5.801], [9.725, 2.752, 0.897], [6.385, 1.569, 5.304], [3.197, 6.566, 2.107], [10.279, 2.866, 6.41], [5.813, 7.282, 13.71], [8.717, 13.093, 1.922], [11.924, 12.932, 3.198], [5.377, 10.187, 11.642], [13.291, 13.126, 12.705], [4.348, 8.691, 8.268], [13.715, 6.413, 13.567], [8.677, 12.199, 9.694], [9.992, 5.615, 9.346], [5.314, 0.104, 10.189], [1.982, 8.585, 11.705], [5.373, 12.093, 3.874], [13.679, 1.102, 5.376], [9.037, 5.752, 13.511], [8.04, 11.335, 12.798], [5.082, 13.117, 0.38], [8.914, 6.555, 6.082], [7.655, 0.783, 12.425], [13.416, 1.616, 1.551], [7.048, 4.786, 2.855], [12.016, 13.189, 8.736], [11.382, 10.555, 0.845], [5.813, 5.974, 10.429], [2.907, 1.863, 12.71], [13.121, 4.688, 3.112], [13.615, 6.59, 9.8]]}}, "structure_relaxed_by_dft": {"cubic_cell_side_angstrom": 13.969, "positions_angstrom": {"As": [[0.567, 2.709, 12.306], [9.653, 2.207, 4.355], [5.461, 1.423, 1.442], [13.91, 12.921, 4.097], [8.174, 2.943, 11.677], [9.466, 1.823, 9.891], [3.034, 3.339, 3.07], [4.01, 4.325, 10.712], [13.863, 8.372, 3.16], [11.985, 9.958, 11.245], [11.53, 9.727, 5.316], [2.341, 7.849, 6.26], [13.213, 10.761, 13.266], [2.427, 4.658, 8.748], [11.201, 8.074, 12.57], [1.404, 13.894, 2.222], [2.599, 1.124, 4.067], [11.116, 9.376, 7.673], [11.032, 0.078, 13.019], [1.589, 4.657, 13.571]], "Ge": [[7.214, 13.765, 6.301], [3.538, 12.141, 2.329], [3.065, 0.247, 10.951], [9.484, 11.049, 4.528], [0.066, 8.909, 10.29], [9.851, 12.148, 0.094], [6.761, 11.43, 1.265], [5.709, 12.652, 8.257], [12.831, 6.698, 1.664], [11.012, 7.337, 4.832], [2.276, 8.539, 2.683], [0.948, 3.635, 1.77], [8.787, 8.743, 7.302], [3.147, 10.564, 11.028], [0.95, 3.032, 9.877], [10.422, 13.609, 10.658], [5.33, 8.143, 1.981], [9.383, 4.246, 2.958], [7.871, 1.18, 0.943], [0.601, 6.623, 4.876], [5.003, 0.61, 3.732], [7.195, 7.504, 4.181], [6.285, 3.68, 10.163], [11.656, 6.349, 10.954], [2.872, 10.565, 8.608], [6.022, 10.213, 9.241], [7.048, 5.055, 0.362], [10.412, 6.557, 2.397], [11.959, 1.422, 3.611], [10.559, 11.745, 8.146], [8.288, 1.76, 7.649], [11.211, 3.539, 9.815], [2.332, 4.713, 5.02], [8.606, 8.202, 13.72]], "Se": [[11.954, 4.126, 11.992], [4.034, 6.215, 5.781], [2.317, 3.142, 6.845], [3.481, 9.965, 1.08], [8.862, 8.454, 2.474], [13.01, 3.078, 8.383], [2.97, 9.594, 4.707], [3.482, 12.411, 7.293], [0.579, 10.118, 8.252], [12.625, 6.129, 6.154], [2.301, 12.361, 12.262], [1.534, 0.772, 9.251], [7.851, 8.662, 9.483], [6.981, 3.751, 7.923], [10.046, 12.871, 6.153], [7.517, 10.033, 5.783], [9.715, 2.681, 1.077], [5.878, 1.844, 5.499], [3.347, 6.565, 2.035], [10.133, 2.93, 6.529], [6.084, 7.339, 13.766], [8.588, 13.071, 2.063], [11.806, 13.084, 2.946], [5.402, 10.17, 11.584], [13.227, 13.168, 12.97], [4.396, 8.782, 8.203], [13.851, 6.405, 13.504], [8.891, 11.978, 9.875], [9.983, 5.54, 9.417], [5.328, 0.081, 10.235], [1.951, 8.656, 11.729], [5.418, 12.232, 3.957], [13.473, 0.94, 5.401], [9.394, 5.835, 13.901], [7.956, 11.338, 12.977], [4.992, 13.218, 0.465], [8.976, 6.616, 6.035], [7.601, 0.756, 12.553], [13.615, 1.617, 1.568], [7.065, 4.939, 2.974], [12.248, 13.072, 9.249], [11.399, 10.477, 0.848], [5.788, 5.988, 10.473], [2.911, 1.869, 12.683], [13.086, 4.645, 2.893], [13.643, 6.662, 9.662]]}}, "run_times": ["melt and quench on a learned NEP in LAMMPS, and an anneal on PET-MAD-S 1.6, 6 runs (100 atoms): 1,429 to 3,003 s each on 4 vCPUs (AMD EPYC).", "r²SCAN+rVV10 relaxation in VASP, 6 runs (100 atoms): 428 to 1,468 s each on 16 vCPUs (AMD EPYC, Intel Xeon).", "r²SCAN response to a field in VASP, 4 runs (100 atoms): 1,481 to 2,895 s each on 16 vCPUs (AMD EPYC, Intel Xeon).", "r²SCAN+rVV10 force constants in VASP, 4 runs (100 atoms): 686 to 835 s each on 16 vCPUs (AMD EPYC, Intel Xeon).", "r²SCAN+rVV10 elastic constants in VASP, 6 runs (100 atoms): 632 to 1,692 s each on 16 vCPUs (AMD EPYC, Intel Xeon).", "HSE06 levels in VASP, 4 runs (100 atoms): 147 to 318 s each on 16 vCPUs (AMD EPYC).", "r²SCAN optical spectrum in VASP, 4 runs (100 atoms): 498 to 834 s each on 16 vCPUs (AMD EPYC, Intel Xeon)."]}